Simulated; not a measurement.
{"formula": "Ca5InGa4", "space_group": "P4/mmm", "property": "optical response and colour of a metal", "method": {"name": "r²SCAN", "program": "dft", "known_error": "In our tests on 21 metals, its reflectance near 633 nm missed the measured one by 4 percentage points in the median, but by 19 to 28 in copper, TiN and AuAl₂, and in an earlier test by 38 in VN."}, "notes": ["The spectrum is that of independent particles, without local fields or spin–orbit coupling. The free electrons' damping isn't calculated, but taken as 0.1 eV. The transitions between bands are smeared by 0.1 eV, and their lifetimes, which would smooth peaks and dips, are left out.", "A reflectance is a flat surface's at normal incidence, and the colour is that of its mirror reflection in daylight. They and ε are means over polarisations. The film is free-standing and has that mean ε, and the sunlight is AM1.5G. The sphere is far smaller than the wavelength, and a value for a range is a mean over photon energy. The dip is the lowest clear local minimum from 390 to 750 nm, and its place is only rough.", "The lowest plasmon is taken as the first energy at which ε₁ rises through zero with an ε₂ under 2, or under 5 if that zero is sharp. The strongest peak of energy loss can lie far higher. Over 8 eV ε₁ often grazes zero, so the plasmon can be many eV wide, and another zero could have counted. Its energy hasn't been tested against measurement."], "structure": {"cell": {"a": 3.676, "c": 18.559}, "sites": [["Ca", "1a", 0, 0, 0], ["Ca", "2g", 0, 0, 0.1954], ["Ca", "2g", 0, 0, 0.3893], ["In", "1d", 0.5, 0.5, 0.5], ["Ga", "2h", 0.5, 0.5, 0.0986], ["Ga", "2h", 0.5, 0.5, 0.2919]], "relaxed_in": "r²SCAN", "starting_structure": "a calculated one from the Alexandria database"}, "values": {"unscreened_plasma_energy_of_free_electrons_eV": 6.22, "least_unscreened_plasma_energy_over_polarisations_eV": 6.02, "polarisation_of_plasmon_and_onset": "none, as they are those of the mean ε", "lowest_plasmon_eV": 11.3, "interband_onset_eV": null, "reflectance_percent": {"450 nm": 53, "550 nm": 65, "633 nm": 71, "650 nm": 71}, "permittivity_at_633_nm": {"ε1": -12, "ε2": 12}, "dip_in_reflectance": {"wavelength_nm": 480, "reflectance_percent": 45}, "interband_ε2": {"0.5 eV": 12, "0.75 eV": 12, "1 eV": 13, "1.25 eV": 17, "1.5 eV": 20, "2 eV": 11, "3 eV": 8.9, "5 eV": 4.1}, "plasmonic_quality_−ε1/ε2_at_633_nm": 1.0, "colour_CIELAB": {"L*": 84, "a*": 4, "b*": 12, "C*": 13}, "sunlight_absorbed_by_an_opaque_piece_percent": 31, "daylight_through_a_10_nm_film_percent": 41, "width_of_hyperbolic_range_eV": 0.0, "absorption_of_a_small_sphere_in_water_um2_per_um3": {"400 to 700 nm": 25, "700 to 1350 nm": 5.4}, "mean_interband_ε2_from_800_to_2500_nm": 15}, "ground_state": {"method": "r²SCAN", "program": "dft", "energy_above_hull_meV_per_atom": 48, "magnetic_order": "none"}, "notes_on_the_results": {"notes": ["The free electrons' plasma energy is 6.22 eV (6.3 across c and 6.0 along c). With the transitions between bands, the lowest plasmon lies at 11.30 eV, where the mean ε₁ rises through zero and ε₂, with the free electrons' part, is 0.32.", "Up to 8 eV, the mean ε₂ of the transitions between bands has local peaks of 21 at 1.4 eV, 11 at 2.8 eV and 5.3 at 5.4 eV. It is already over 1 at 0.3 eV, the lowest energy that is looked at, so no onset is given. A clear window, in which it stays under 1 just above the plasmon, is looked for only where the plasmon lies under 5 eV.", "Between 0.5 and 5 eV, a small sphere of it in water absorbs with its most prominent peak at 2.47 eV, where its cross-section for each volume is 37 μm² per μm³ and ε is −3.7 + 7.0i. By 5 eV that cross-section has risen further, to 97. The sphere's plasmon needs ε₁ near −3.5 and a small ε₂."]}, "run_times": {"this_property": ["r²SCAN single point with independent-particle optics (10 atoms, 288 k-points, 157 bands, k·p interpolation between the k-points): 2.2 min on 4 vCPUs (AMD EPYC)."]}}